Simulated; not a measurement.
{"series": "Ta on B's site in cubic BN, at each charge, as a scatterer of heat", "what_changes": "the charge", "about": "These values are gathered from the members' own records, and the series may have further members that aren't given here. A pair of members is compared in the methods that have both. The methods disagree on it if two put it in opposite orders, each by more than any stated margin, and it's otherwise too close to tell if one is within that margin. Signs are counted likewise. A percentage is null where the mean size is within the margin. Agreement between methods doesn't show that they're right.", "quantities": [{"quantity": "the thermal resistivity that 1e20 defects per cm³ add at 300 K, in m K/kW", "methods_and_checks": ["Each value is from VASP's force constants in that method, our T-matrix for one defect, and phono3py's Boltzmann equation, with our own sum over the three lowest branches. HSE06 and PBEsol take part of their force constants from r²SCAN, so the three aren't independent. Scattering by free carriers is left out, and for dopants that give them the measured added resistivity is typically four times r²SCAN's. For other impurities r²SCAN's is typically off by a factor of 1.6, either way. Both missed our pass mark of 1.5. Defects nearly always lower the conductivity, so the tally of signs says little here."], "members": [{"member": "a charge of +2", "r²SCAN": 2.93, "HSE06": 2.76, "PBEsol": 2.8}, {"member": "a charge of 0", "note": "It's rough in HSE06 and PBEsol, for a reason that its own record gives.", "r²SCAN": 2.42, "HSE06": 2.19, "PBEsol": 2.14}], "agreement": {"all methods": {"on_each_member's_sign": {"agree": 2, "disagree": 0}, "on_each_pair's_order": {"agree": 1, "disagree": 0}}, "HSE06 against r²SCAN": {"on_each_member's_sign": {"agree": 2, "disagree": 0}, "on_each_pair's_order": {"agree": 1, "disagree": 0}, "mean_difference": -0.2, "mean_absolute_difference_as_percent_of_the_mean_size": 7.5, "mean_absolute_difference_in_changes_between_members_as_percent_of_their_mean_size": 11.8}, "PBEsol against r²SCAN": {"on_each_member's_sign": {"agree": 2, "disagree": 0}, "on_each_pair's_order": {"agree": 1, "disagree": 0}, "mean_difference": -0.205, "mean_absolute_difference_as_percent_of_the_mean_size": 7.7, "mean_absolute_difference_in_changes_between_members_as_percent_of_their_mean_size": 29.4}}}, {"quantity": "the fall in the conductivity, as a mean over directions, at 300 K with 1e20 defects per cm³, in per cent", "methods_and_checks": ["Each value is from VASP's force constants in that method, our T-matrix for one defect, and phono3py's Boltzmann equation, with our own sum over the three lowest branches. HSE06 and PBEsol take part of their force constants from r²SCAN, so the three aren't independent. Scattering by free carriers is left out, and for dopants that give them the measured added resistivity is typically four times r²SCAN's. For other impurities r²SCAN's is typically off by a factor of 1.6, either way. Both missed our pass mark of 1.5. Defects nearly always lower the conductivity, so the tally of signs says little here."], "members": [{"member": "a charge of +2", "r²SCAN": 69.8, "HSE06": 70.8, "PBEsol": 70.3}, {"member": "a charge of 0", "note": "It's rough in HSE06 and PBEsol, for a reason that its own record gives.", "r²SCAN": 65.6, "HSE06": 65.8, "PBEsol": 64.3}], "agreement": {"margin": 1.0, "all methods": {"on_each_member's_sign": {"agree": 2, "disagree": 0}, "on_each_pair's_order": {"agree": 1, "disagree": 0}}, "HSE06 against r²SCAN": {"on_each_member's_sign": {"agree": 2, "disagree": 0}, "on_each_pair's_order": {"agree": 1, "disagree": 0}, "mean_difference": 0.6, "mean_absolute_difference_as_percent_of_the_mean_size": 0.9, "mean_absolute_difference_in_changes_between_members_as_percent_of_their_mean_size": 19.0}, "PBEsol against r²SCAN": {"on_each_member's_sign": {"agree": 2, "disagree": 0}, "on_each_pair's_order": {"agree": 1, "disagree": 0}, "mean_difference": -0.4, "mean_absolute_difference_as_percent_of_the_mean_size": 1.3, "mean_absolute_difference_in_changes_between_members_as_percent_of_their_mean_size": 42.9}}}, {"quantity": "the guest's mean stiffness against being moved alone, as a change in per cent from that of the atom that it replaces", "methods_and_checks": ["Each value is from VASP's force constants in that method, our T-matrix for one defect, and phono3py's Boltzmann equation, with our own sum over the three lowest branches. HSE06 and PBEsol take part of their force constants from r²SCAN, so the three aren't independent. Scattering by free carriers is left out, and for dopants that give them the measured added resistivity is typically four times r²SCAN's. For other impurities r²SCAN's is typically off by a factor of 1.6, either way. Both missed our pass mark of 1.5."], "members": [{"member": "a charge of +2", "r²SCAN": 61.0, "HSE06": 55.0, "PBEsol": 56.0}, {"member": "a charge of 0", "note": "It's rough in HSE06 and PBEsol, for a reason that its own record gives.", "r²SCAN": 9.0, "HSE06": 0.0, "PBEsol": -11.0}], "agreement": {"margin": 2.0, "all methods": {"on_each_member's_sign": {"agree": 1, "disagree": 1}, "on_each_pair's_order": {"agree": 1, "disagree": 0}}, "HSE06 against r²SCAN": {"on_each_member's_sign": {"agree": 1, "disagree": 0, "too_close_to_tell": 1}, "on_each_pair's_order": {"agree": 1, "disagree": 0}, "mean_difference": -7.5, "mean_absolute_difference_as_percent_of_the_mean_size": 21.4, "mean_absolute_difference_in_changes_between_members_as_percent_of_their_mean_size": 5.8}, "PBEsol against r²SCAN": {"on_each_member's_sign": {"agree": 1, "disagree": 1}, "on_each_pair's_order": {"agree": 1, "disagree": 0}, "mean_difference": -12.5, "mean_absolute_difference_as_percent_of_the_mean_size": 35.7, "mean_absolute_difference_in_changes_between_members_as_percent_of_their_mean_size": 28.8}}}]}